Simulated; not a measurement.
{"formula": "CsCe2Te6", "space_group": "Amm2", "property": "Bader charges", "method": {"name": "r²SCAN+rVV10, with Bader's analysis of the density", "program": "our DFT code", "known_error": "In our tests on over 100 crystals, our DFT code's and VASP's mean charges of an element differed by 0.01 e in the median, and by about 0.3 e at most, in perchlorates, where our DFT code's match a calculation with all the electrons."}, "notes": ["Sites are numbered by element in the order of the structure's list, and are given only where an element's atoms differ by 0.05 e or more.", "A Bader charge is not an oxidation state: in a salt it's usually smaller, and in an alloy it also counts how the atoms share the space.", "Our own script averages the atoms' charges, and gives any maximum of the density on a bond between two like atoms of a non-metal or metalloid to those atoms.", "Electrons between the atoms, as in an electride, count as an atom's unless the density has a maximum there.", "The values leave out spin–orbit coupling.", "The remaining notes are on the crystal's structure and ground state.", "r²SCAN leaves the 4f electron of trivalent Ce at the Fermi level, which can make an insulator a metal. A partly filled 4f shell has several states in r²SCAN, and a calculation can end in one that is up to 0.1 eV per atom above the lowest.", "r²SCAN+rVV10 can give a metal moments that are too large, or that the real one lacks, and can choose the wrong order."], "caution": "The crystal's structure or ground state is in some doubt; see the notes after the results.", "structure": {"cell": {"a": 6.064, "b": 4.426, "c": 25.183}, "sites": [["Cs", "2a", 0, 0, 0], ["Ce", "2a", 0, 0, 0.1895], ["Ce", "2b", 0.5, 0, 0.8195], ["Te", "2a", 0, 0, 0.7764], ["Te", "2b", 0.5, 0, 0.2282], ["Te", "4c", 0.2384, 0, 0.6164], ["Te", "4c", 0.2608, 0, 0.3925]], "relaxed_in": "r²SCAN+rVV10", "starting_structure": "a calculated one, made by putting other elements into a structure from the Materials Project or the Crystallography Open Database and relaxing it with the learned potential PET-OMat"}, "values": {"mean_charges_e": {"Cs": 0.78, "Ce": 1.66, "Te": -0.68}, "charges_of_unlike_sites_e": {"Te1": -0.89, "Te2": -0.89, "Te3": -0.55, "Te4": -0.61}, "mean_basin_volumes_Å3": {"Cs": 39.5, "Ce": 21.0, "Te": 40.8}}, "ground_state": {"method": "r²SCAN+rVV10", "program": "our DFT code", "energy_above_hull_meV_per_atom": 48, "magnetic_order": "ferromagnetic", "kind_of_order_is_decided_in_this_method": false}, "notes_on_the_results": {"notes": ["The basins leave out 4% of the cell, where the density is under 0.001 electrons per bohr³.", "The remaining notes are on the crystal's structure and ground state.", "The magnetic order is undecided, since no other order was obtained on this structure."]}, "run_times": {"this_property": ["Our DFT code, r²SCAN+rVV10 single point with Bader charges (18 atoms, 135 k-points, spin-polarised): 21 min on 16 vCPUs (Intel Xeon)."]}}